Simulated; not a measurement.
{"formula": "NbReSi", "space_group": "Ima2", "property": "relaxed structure and formation energy", "method": {"name": "r²SCAN", "program": "our DFT code", "known_error": "On alloys and other crystals with few anions or none in our tests, it missed measured formation enthalpies by 0.05 eV per atom and volumes by 1.5% on average. Its competing phases and elements may have used one too. Put on one zero, their energies agreed within 0.13 meV per atom in nine of ten, but about one magnetic run in fifty ended in another state."}, "notes": ["A learned potential took the relaxation's first steps, and DFT finished it. No distortion of lower symmetry was looked for, except any that an order of spins or orbitals brings, so the crystal may be unstable against one.", "The values with spin–orbit coupling rest on a further run, with no atom moved. All the others leave it out. In our tests on six compounds, our DFT code and VASP differed by 0.01 eV per atom on average in the coupling's effect on the formation energy.", "The hull is built from a list of measured and predicted phases of these elements, in the same method. Most of those were relaxed by a learned potential and then loosely by DFT, which in a few left the potential's cell as it was.", "In our tests the cohesive energies of 22 transition metals missed by 0.4 eV per atom on average, and a compound carries its elements' errors in proportion.", "The states at the Fermi level are averaged over about 0.1 eV.", "A label such as Nb1 counts that element's sites, in the structure's order.", "The formation energy is relative to bcc Nb, hcp Re and diamond Si."], "structure": {"cell": {"a": 6.95, "b": 11.57, "c": 6.702}, "sites": [["Nb", "4b", 0.25, 0.0029, 0], ["Nb", "4b", 0.25, 0.2123, 0.3804], ["Nb", "4b", 0.25, 0.6962, 0.8841], ["Re", "4a", 0, 0, 0.338], ["Re", "8c", 0.0333, 0.6265, 0.2153], ["Si", "4b", 0.25, 0.0245, 0.5999], ["Si", "8c", 0.0034, 0.6678, 0.5866]], "relaxed_in": "r²SCAN", "before_relaxation": {"source": "a calculated one from the Materials Project", "space_group": "Ima2", "cell": {"a": 6.988, "b": 11.584, "c": 6.71}, "sites": [["Nb", "4b", 0.25, 0.003, 0], ["Nb", "4b", 0.25, 0.213, 0.3783], ["Nb", "4b", 0.25, 0.6962, 0.8821], ["Re", "4a", 0, 0, 0.3374], ["Re", "8c", 0.0336, 0.6264, 0.2139], ["Si", "4b", 0.25, 0.025, 0.5995], ["Si", "8c", 0.0035, 0.6679, 0.5852]]}}, "values": {"formation_energy_eV_per_atom": -0.572, "energy_above_hull_meV_per_atom": 0, "cohesive_energy_eV_per_atom": 6.79, "band_gap_eV": 0.0, "states_at_fermi_level_per_eV_per_atom": 0.43, "unenhanced_sommerfeld_coefficient_mJ_per_K2_per_mol_of_atoms": 1.01, "density_g_per_cm3": 11.36, "volume_Å3_per_atom": 14.97, "magnetic_order": "none", "formation_energy_with_spin_orbit_eV_per_atom": -0.553, "band_gap_with_spin_orbit_eV": 0.0, "states_at_fermi_level_with_spin_orbit_per_eV_per_atom": 0.41, "dimensions_of_bonding": 3, "is_polar": true, "nearest_neighbours_Å": {"Re–Si": 2.42, "Nb–Si": 2.62}, "neighbours": {"Nb1": "5 Si (2 at 2.66, 2 at 2.68 and 1 at 2.69 Å), 6 Re (4 at 2.86 and 2 at 3.09 Å) and 5 Nb at 3.39 to 3.52 Å", "Nb2": "5 Si (1 at 2.62, 2 at 2.63 and 2 at 2.69 Å), 6 Re (2 at 2.93, 2 at 3.02 and 2 at 3.15 Å) and 6 Nb at 3.39 to 3.52 Å", "Nb3": "5 Si (2 at 2.65, 2 at 2.69 and 1 at 2.93 Å), 6 Re (2 at 2.78, 2 at 2.80 and 2 at 2.88 Å) and 6 Nb at 3.45 to 3.63 Å", "Re1": "4 Si (2 at 2.49 and 2 at 2.57 Å), 6 Nb (2 at 2.86, 2 at 2.88 and 2 at 3.02 Å) and 2 Re at 2.93 Å", "Re2": "4 Si (1 at 2.42, 1 at 2.43 and 2 at 2.54 Å), 6 Nb at 2.78 to 3.15 Å and 3 Re (1 at 2.93, 1 at 2.96 and 1 at 3.01 Å)", "Si1": "6 Re (2 at 2.42, 2 at 2.43 and 2 at 2.49 Å) and 3 Nb (1 at 2.62, 1 at 2.69 and 1 at 2.93 Å)", "Si2": "3 Re (2 at 2.54 and 1 at 2.57 Å) and 6 Nb at 2.63 to 2.69 Å"}, "shortest_distances_of_other_pairs_Å": {"Si–Si": 3.43}, "lowest_mixture_of_other_formulas": [{"formula": "Nb5Si3", "space_group": "I4/mcm", "share_of_atoms": 0.516, "formation_energy_eV_per_atom": -0.738, "structure_is_from": "the Materials Project"}, {"formula": "Re2Si", "space_group": "C2/m", "share_of_atoms": 0.42, "formation_energy_eV_per_atom": -0.253, "structure_is_from": "Alexandria"}, {"formula": "Nb5Re24", "space_group": "I-43m", "share_of_atoms": 0.064, "formation_energy_eV_per_atom": -0.174, "structure_is_from": "OQMD"}], "energy_above_that_mixture_meV_per_atom": -74}, "measured": ["The measured superconducting critical temperature is 6.29 K, by dc magnetisation, on a polycrystal (Sajilesh et al., arXiv:2111.07247, 2021).", "Measured: band gap 0 eV (FeTiSi type (oI36), a metal, no gap)."], "notes_on_the_results": {"notes": ["Another structure of this formula, one from the Materials Project in space group P-62m, lies 9 meV per atom above the crystal.", "The relaxed crystal is itself among the listed phases, one from the Materials Project, and the Materials Project or the COD lists a sample in its space group.", "No lower state came from starting with parallel or opposed spins."]}, "run_times": {"relaxation_and_ground_state": ["Our DFT code, r²SCAN single point, 2 runs (18 atoms): 21 s (128 k-points, light settings) and 34 s (32 k-points, spin-polarised) on 4 vCPUs (AMD EPYC).", "Our DFT code, r²SCAN single point, 9 runs: from 13 s (18 atoms, 128 k-points, spin-polarised, light settings) to 50 s (36 atoms, 64 k-points, spin-polarised, light settings) on 16 vCPUs (AMD EPYC), summing to 4.6 min.", "Our DFT code, r²SCAN relaxation (18 atoms, 144 k-points, 6 steps): 21 s on 16 vCPUs (AMD EPYC).", "Our DFT code, r²SCAN single point with band energies (18 atoms, 180 k-points, bands at 153 k-points): 33 s on 16 vCPUs (AMD EPYC).", "Our DFT code, r²SCAN single point with density of states (18 atoms, 75 k-points, 600-point k-mesh for the density of states): 22 s on 16 vCPUs (AMD EPYC).", "Our DFT code, r²SCAN+SOC single point with density of states (18 atoms, 75 k-points, 600-point k-mesh for the density of states): 90 s on 16 vCPUs (AMD EPYC).", "Together these used 2.0 vCPU-hours."]}}